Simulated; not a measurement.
{"formula": "Y2Ag3Sn", "space_group": "Fmmm", "property": "optical response and colour of a metal", "method": {"name": "r²SCAN", "program": "dft", "known_error": "In our tests on 21 metals, its reflectance near 633 nm missed the measured one by 4 percentage points in the median, but by 19 to 28 in copper, TiN and AuAl₂, and in an earlier test by 38 in VN."}, "notes": ["The spectrum is that of independent particles, without local fields or spin–orbit coupling. The free electrons' damping isn't calculated, but taken as 0.1 eV. The transitions between bands are smeared by 0.1 eV, and their lifetimes, which would smooth peaks and dips, are left out.", "A reflectance is a flat surface's at normal incidence, and the colour is that of its mirror reflection in daylight. They and ε are means over polarisations. The film is free-standing and has that mean ε, and the sunlight is AM1.5G. The sphere is far smaller than the wavelength, and a value for a range is a mean over photon energy.", "r²SCAN puts the filled d bands of Ag too high, so any transitions from them begin too low, in a true metal by some tenths of an eV.", "The lowest plasmon is taken as the first energy at which ε₁ rises through zero with an ε₂ under 2, or under 5 if that zero is sharp. The strongest peak of energy loss can lie far higher. Over 8 eV ε₁ often grazes zero, so the plasmon can be many eV wide, and another zero could have counted. Its energy hasn't been tested against measurement."], "values": {"unscreened_plasma_energy_of_free_electrons_eV": 3.21, "least_unscreened_plasma_energy_over_polarisations_eV": 3.08, "polarisation_of_plasmon_and_onset": "none, as they are those of the mean ε", "lowest_plasmon_eV": 11.81, "interband_onset_eV": null, "reflectance_percent": {"450 nm": 39, "550 nm": 48, "633 nm": 55, "650 nm": 56}, "permittivity_at_633_nm": {"ε1": -4.6, "ε2": 12}, "interband_ε2": {"0.5 eV": 93, "0.75 eV": 46, "1 eV": 28, "1.25 eV": 20, "1.5 eV": 18, "2 eV": 11, "3 eV": 8.1, "5 eV": 7.4}, "plasmonic_quality_−ε1/ε2_at_633_nm": 0.38, "colour_CIELAB": {"L*": 75, "a*": 0, "b*": 10, "C*": 10}, "sunlight_absorbed_by_an_opaque_piece_percent": 43, "daylight_through_a_10_nm_film_percent": 38, "width_of_hyperbolic_range_eV": 0.0, "absorption_of_a_small_sphere_in_water_um2_per_um3": {"400 to 700 nm": 25, "700 to 1350 nm": 6.9}, "mean_interband_ε2_from_800_to_2500_nm": 36}, "structure": {"cell": {"a": 7.058, "b": 9.466, "c": 16.454}, "sites": [["Y", "8f", 0.25, 0.25, 0.25], ["Y", "8g", 0.2407, 0, 0], ["Ag", "8i", 0, 0, 0.1667], ["Ag", "16m", 0, 0.248, 0.0825], ["Sn", "8i", 0, 0, 0.3353]], "relaxed_in": "r²SCAN", "starting_structure": "a calculated one from the Alexandria database"}, "ground_state": {"method": "r²SCAN", "program": "dft", "energy_above_hull_meV_per_atom": 76, "magnetic_order": "none"}, "notes_on_the_results": {"notes": ["The free electrons' plasma energy is 3.21 eV (3.3 along a, 3.1 along b and 3.3 along c). The mean ε₁ first rises through zero at 2.74 eV, but with an ε₂ of 8.0 that is too damped to count as a plasmon. The lowest zero that is sharp, or has little loss, is the plasmon at 11.81 eV.", "The mean ε₂ of the transitions between bands is already over 1 at 0.3 eV, the lowest energy that is looked at, so no onset is given. A clear window, in which it stays under 1 just above the plasmon, is looked for only where the plasmon lies under 5 eV.", "At 633 nm, depending on the polarisation, it reflects 57% along a, 54% along b and 52% along c, a contrast of 5 points.", "The absorption of a small sphere of it in water has no strong, clear peak between 0.5 and 5 eV, but rises to 64 μm² per μm³ by 5 eV. The sphere's plasmon needs ε₁ near −3.5 and a small ε₂.", "From 2.52 eV to 3.28 eV, ε₁ is negative for one polarisation and positive for another, and that is the widest of several such stretches. But to count as hyperbolic it has to be larger in size than ε₂ in both, and no such range is 0.05 eV wide. Within that stretch it comes nearest at 2.72 eV, where ε is −2.8 + 9.2i along a, 0.24 + 7.9i along b and 2.1 + 6.9i along c."]}, "run_times": {"this_property": ["r²SCAN single point with independent-particle optics (12 atoms, 240 k-points, 120-point k-mesh for the optics, 193 bands, k·p interpolation between the k-points): 3.9 min on 4 vCPUs (Intel Xeon)."]}}